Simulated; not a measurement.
{"formula": "Rb3CeNb2O8", "space_group": "P-3m1", "property": "orbital make-up of the electronic states", "method": {"name": "r²SCAN+U (U = 1 eV on Ce), with Löwdin's projections of the states", "program": "dft", "known_error": "We haven't tested it with a U on an f shell, and without a U another choice of orbitals often changes a share by 10 to 60% of itself, and typically moves a centre by 0.1 eV, or by 0.3 for an early metal's d and 0.7 for a metal's p."}, "notes": ["The DFT code projects the states on free atoms' orbitals, made orthogonal by Löwdin's method, and our own script averages over energy, so counts and shares are approximate.", "A shell's centre is the mean energy of the middle 80% of its filled states, over all its element's atoms, and its marks are the means around their 10% and 90% points. Its count includes its share of the bonds, so a formally empty shell has one too.", "What a shell has below the lowest energy that is counted, as in the 2s bands of N, O and F, is left out, so its count can be short.", "Energies are from the valence-band top, and states are counted down to −12 eV, or −17 for Rb 4p. A shell may have gaps between its marks, so its centre is a mean and needn't be a level. Weight in a distant band can pull a mark far out, and the centre too.", "The U lowers the filled states of the shell that it acts on and raises the empty ones, so these figures depend on its size.", "The shares of the highest filled and the lowest empty state are means over any states that are degenerate with them. Those within 0.3 eV can differ, since a flatter band nearby can outweigh that state.", "The rest of the states lies in shells that aren't named, such as most elements' outer s, or in no orbital, as between the atoms. Most metals' empty p shells aren't projected on, so their neighbours' counts and shares take in part of that weight.", "The d shell of Ce is wide enough to take in part of the neighbours' states, so its weight in the filled states can be too high.", "These states are calculated without spin–orbit coupling, which would split Ce 4f and Rb 4p.", "The remaining notes are on the crystal's structure and ground state.", "In our tests on UO₂, CeO₂ and CeF₃, the gap in r²SCAN+U was about 1 to 3 eV too narrow (against the measured gaps in Chen and Kaltsoyannis, J. Phys. Chem. C 126, 11426, 2022; Lukens et al., Chemical Science, 2023; and Itoh et al., Journal of Luminescence, 2009).", "r²SCAN+U can choose the wrong magnetic order, or give one to a crystal that really has none."], "caution": "The crystal's structure or ground state is in some doubt; see the notes after the results.", "structure": {"cell": {"a": 6.314, "c": 7.971}, "sites": [["Rb", "1a", 0, 0, 0], ["Rb", "2d", "1/3", "2/3", 0.3226], ["Ce", "1b", 0, 0, 0.5], ["Nb", "2d", "1/3", "2/3", 0.7665], ["O", "2d", "1/3", "2/3", 0.9909], ["O", "6i", 0.1737, 0.8263, 0.681]], "relaxed_in": "r²SCAN+U (U = 1 eV on Ce)", "starting_structure": "a calculated one, made by putting other elements into a structure from the Materials Project or the Crystallography Open Database and relaxing it with the learned potential PET-OMat"}, "values": {"filled_shells": {"Rb 4p": {"electrons_per_atom": 5.9, "centre_eV": -11.81, "lower_mark_eV": -11.9, "upper_mark_eV": -11.7}, "Ce 5d": {"electrons_per_atom": 1.2, "centre_eV": -5.18, "lower_mark_eV": -6.8, "upper_mark_eV": -3.8}, "Ce 4f": {"electrons_per_atom": 1.2, "centre_eV": -0.39, "lower_mark_eV": -4.1, "upper_mark_eV": 0.0}, "Nb 4d": {"electrons_per_atom": 2.7, "centre_eV": -5.44, "lower_mark_eV": -6.0, "upper_mark_eV": -4.9}, "O 2p": {"electrons_per_atom": 4.9, "centre_eV": -4.31, "lower_mark_eV": -5.7, "upper_mark_eV": -3.2}}, "shares_within_0.3_eV_of_the_valence_band_top_percent": {"Ce 4f": 100}, "shares_within_0.3_eV_of_the_conduction_band_bottom_percent": {"Ce 4f": 52, "Nb 4d": 26, "Ce 5d": 10, "O 2p": 6, "the rest": 6}, "shares_of_the_highest_filled_state_percent": {"Ce 4f": 100}, "shares_of_the_lowest_empty_state_percent": {"Nb 4d": 50, "Ce 5d": 34, "O 2p": 8, "the rest": 7}, "other_spins_edge_below_the_valence_band_top_eV": 3.02, "other_spins_edge_above_the_conduction_band_bottom_eV": 0.08, "top_and_bottom_have_opposite_spins": false}, "ground_state": {"method": "r²SCAN+U", "program": "dft", "energy_above_hull_meV_per_atom": 1, "magnetic_order": "ferromagnetic", "kind_of_order_is_decided_in_this_method": false}, "notes_on_the_results": {"notes": ["The highest energy at which Rb 4p holds most of the states is −11.69 eV, and the next band begins 5.60 eV above that.", "The remaining notes are on the crystal's structure and ground state.", "The magnetic order is undecided, since the lowest states are too close to rank with confidence.", "The electrons with a U may settle in several states, and this is the lowest that a search found in this cell."]}, "run_times": {"this_property": ["r²SCAN+U single point with density of states (14 atoms, 100 k-points, 700-point k-mesh for the density of states, spin-polarised): 64 s on 16 vCPUs (Intel Xeon)."]}}